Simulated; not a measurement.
{"formula": "In", "space_group": "I4_1/acd", "property": "electric field gradients and quadrupole couplings", "method": {"name": "r²SCAN", "program": "dft", "known_error": "In our tests on 74 crystals, 83 quadrupole couplings of various elements lay typically 10% from the measured ones, and within 25% four times in five, though small ones can be far off."}, "notes": ["The gradients are for atoms at rest. Vzz is the tensor's principal value of largest size. A coupling is the size of eQVzz/h, for the isotope's tabulated quadrupole moment Q (Stone, IAEA, INDC(NDS)-0833, 2021).", "Spin–orbit coupling is left out, which can move the gradients at and beside In. In our tests it moved some heavy elements' by next to nothing, and Bi's in Bi₂Se₃ by over half."], "caution": "The crystal's structure or ground state is in some doubt; see the notes after the results.", "values": {"sites": {"In": {"Vzz_1e21_V_per_m2": 6.49, "asymmetry": 0.71, "Vzz_axis": "at 66° to its shortest bond (to In)", "isotope": "115In", "quadrupole_coupling_size_MHz": 121, "highest_NQR_line_MHz": 19.4}}}, "measured": ["Measured on In (I4/mmm): quadrupole coupling 45.24 MHz (for In, for ¹¹⁵In, at 4.2 K, by nuclear quadrupole resonance, on a polycrystal)."], "structure": {"origin_choice": 2, "cell": {"a": 6.101, "c": 11.726}, "sites": [["In", "16f", 0.1849, 0.4349, 0.125]], "relaxed_in": "r²SCAN", "starting_structure": "a calculated one from the Alexandria database"}, "ground_state": {"method": "r²SCAN", "program": "dft", "energy_above_hull_meV_per_atom": 27, "magnetic_order": "none"}, "notes_on_the_results": {"notes": ["By Löwdin's projections, In's p orbital along the axis of Vzz holds 0.53 electrons, and the two across it 0.62 each on average. These counts move charge from anions to cations, so they compare only between sites with like neighbours, and to about 0.03 electron. In our tests an imbalance of under 0.2 electron followed the gradient poorly.", "The remaining notes are on the crystal's structure and ground state.", "Another structure of this formula, a measured one (COD 2100456) in space group I4/mmm, lies 27 meV per atom below the crystal."]}, "run_times": {"this_property": ["r²SCAN single point with electric field gradients (8 atoms, 2,025 k-points): 14 s on 16 vCPUs (Intel Xeon).", "r²SCAN single point with electric field gradients (8 atoms, 864 k-points): 22 s on 4 vCPUs (Intel Xeon).", "r²SCAN single point (8 atoms, 432 k-points): 21 s on 4 vCPUs (Intel Xeon).", "Together these used 6.6 vCPU-minutes."]}}